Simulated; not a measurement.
{"formula": "Sr6Co(CN2)2N3", "space_group": "P2_12_12", "property": "electronic permittivity and Born charges", "method": {"name": "HSE06 perturbation theory, with the ions held, on the structure from r²SCAN, in its magnetic order", "program": "dft", "known_error": "In our tests of HSE06 on 15 magnetic insulators, beside four in which it gave no value or didn't finish, the electronic permittivity was typically 6% from the measured one, and no crystal's mean error was much over 10%, except in two compounds of Eu, whose values were 20 and 51% too high."}, "notes": ["The indices and the reflectance, at normal incidence, hold well below the gap and above the vibrations, and the polarisability is by Clausius and Mossotti's relation. A single permittivity is a mean over directions, and the single index and the reflectance follow from the mean electronic permittivity. The principal indices are listed lowest first, and the birefringence is their spread.", "Tensors have x along a and y in the plane of a and b, and a Born tensor is that of the atom at its site's listed position, with a row for each direction of the field. An element's sites are numbered in the structure's order.", "The structure's stability wasn't tested in HSE06.", "The remaining notes are on the crystal's structure and ground state.", "r²SCAN can choose the wrong magnetic order, or give one to a crystal that really has none."], "caution": "Some of these results are doubtful; see the notes after them.", "structure": {"cell": {"a": 9.853, "b": 14.619, "c": 3.856}, "sites": [["Sr", "4c", 0.0723, 0.3897, 0.4384], ["Sr", "4c", 0.0936, 0.8377, 0.9936], ["Sr", "4c", 0.2453, 0.559, 0.9385], ["Co", "2a", 0, 0, 0.5223], ["C", "4c", 0.2294, 0.2213, 0.6864], ["N", "2b", 0, 0.5, 0.9333], ["N", "4c", 0.136, 0.2498, 0.8688], ["N", "4c", 0.1659, 0.947, 0.5259], ["N", "4c", 0.1687, 0.694, 0.4675]], "relaxed_in": "r²SCAN", "starting_structure": "a calculated one from the Materials Project"}, "values": {"electronic_permittivity": 4.5, "refractive_index": 2.12, "principal_refractive_indices": [2.005, 2.157, 2.194], "birefringence": 0.189, "reflectance_below_the_gap": 0.129, "electronic_polarisability_Å3_per_formula_unit": 35.7, "electronic_permittivity_tensor": [[4.81, 0, 0], [0, 4.02, 0], [0, 0, 4.65]], "born_charges_e": [{"site": "Sr1", "mean": 2.49, "tensor": [[2.77, -0.1, 0], [0.12, 2.38, -0.01], [0.19, 0.03, 2.33]]}, {"site": "Sr2", "mean": 2.36, "tensor": [[1.95, -0.12, 0.06], [-0.21, 2.61, -0.16], [0.26, 0.12, 2.53]]}, {"site": "Sr3", "mean": 2.24, "tensor": [[2.46, -0.23, -0.05], [-0.27, 1.94, 0.11], [0.14, 0.03, 2.32]]}, {"site": "Co", "mean": -0.66, "tensor": [[1.16, -1.56, 0], [-1.19, -1.08, 0], [0, 0, -2.06]]}, {"site": "C", "mean": 1.11, "tensor": [[2.43, -1.04, -1.74], [-1.04, 0.14, 0.7], [-1.48, 0.65, 0.75]]}, {"site": "N1", "mean": -3.16, "tensor": [[-3.85, 0.08, 0], [0, -2.36, 0], [0, 0, -3.26]]}, {"site": "N2", "mean": -1.98, "tensor": [[-2.53, 0.38, 0.92], [0.25, -1.84, -0.37], [0.63, -0.18, -1.56]]}, {"site": "N3", "mean": -2.33, "tensor": [[-3.2, 0.6, 0.05], [0.54, -1.69, 0.15], [-0.12, 0.06, -2.09]]}, {"site": "N4", "mean": -1.99, "tensor": [[-2.54, -0.46, 0.8], [-0.49, -1.81, 0.34], [0.7, 0.31, -1.62]]}]}, "ground_state": {"method": "r²SCAN", "program": "dft", "energy_above_hull_meV_per_atom": 0, "magnetic_order": "antiferromagnetic"}, "notes_on_the_results": {"notes": ["Where the gap without exact exchange is narrow or closed, as it is here, HSE06's electronic permittivity can be far off.", "The remaining notes are on the crystal's structure and ground state.", "Without a U, the gap in r²SCAN of a compound with moments on an open d shell can be several times too narrow."]}, "run_times": {"this_property": ["HSE06 single point (64 atoms, 8 k-points, spin-polarised): 5.3 min on 16 vCPUs (AMD EPYC).", "HSE06 DFPT permittivity and Born charges with their ground state (64 atoms, 8 k-points, further k-points of its own for the field's response, spin-polarised): 37 min on 32 vCPUs (AMD EPYC).", "Together these used 21 vCPU-hours."]}}